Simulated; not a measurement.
{"material": "amorphous Si₅₁Al₃₉Zr₁₀ oxynitride with 39% N", "family": "silicate glasses and oxynitrides", "design": {"base": "Si", "second": "Al", "second_percent": 39, "third": "Zr", "third_percent": 10, "fourth": null, "fourth_percent": 0, "nitrogen": 39}, "nominal_atomic_percent": {"Al": 15.54, "N": 23.46, "O": 36.7, "Si": 20.32, "Zr": 3.98}, "method": "One cell of this glass, which learned potentials quenched from the melt and DFT then relaxed. One cell's values scatter about the glass's. Springs kept the hot anions from pairing. So fast a quench leaves more disorder than a real glass has, and the composition may really crystallise or unmix. VASP then calculated the cells in r²SCAN+rVV10 at one k-point, without spin. A cell counts as relaxed if no force is over 0.15 eV/Å. A learned potential proposes how the ions follow a strain or a field, and directions in which it slides are pinned. That can leave one cell's modulus a fifth too high. The moduli are Voigt's averages, an upper bound. Neighbours are counted within 1.32 times the cation's usual distance to its three nearest anions, and their means are over the cations. The mean bond length averages each kind of bond's median. The formation energy is from the elements' crystals and molecules, whose runs had their own cutoff and k-meshes, with no correction. The electrons' responses are plain r²SCAN's. The spectrum is of independent electrons on a finer mesh, with the empty bands raised by HSE06's shift. Tauc's line is fitted where α is 30,000 to 200,000 per cm, and no gap is given where it ends well below the cells' lowest transitions. The index is at 633 nm, from ε∞ in a finite field, with that spectrum's dispersion.", "check_against_measurements": {"summary": "Against measurements on dense films and bulk glasses of oxides and oxynitrides, this method's mean error, and its root-mean-square error in a change, were: density 1% low and 5% (45 cases); Young's modulus 18% low and 21% (29 cases); index 1% high and 3% (34 cases); dielectric constant κ 3% low and 37% (76 cases); Tauc gap 13% low and 23% (31 cases, and 1 with no value). Over amorphous materials of all sorts, they were 1% high and 2% for 50 bond lengths, and 1% high and 13% for 53 coordination numbers. No formation energy or thermal conductivity was compared.", "properties": {"density": {"bar": "met", "least_change_taken_as_resolved": "12%"}, "Young's modulus": {"bar": "missed, with an error in a change of 21% (23% among films), against a bar of 11% and 64% for predicting no change", "least_change_taken_as_resolved": "26%"}, "refractive index": {"bar": "missed, with an error in a change of 4.1% among films, against a bar of 3.5% and 19% for predicting no change", "least_change_taken_as_resolved": "7%"}, "dielectric constant κ": {"bar": "missed, with an error in a change of 37% (45% among films), against a bar of 15% and 90% for predicting no change", "least_change_taken_as_resolved": "57%"}, "Tauc gap": {"bar": "missed, with an error in a change of 23%, against a bar of 9% and 39% for predicting no change", "least_change_taken_as_resolved": "26%"}, "mean bond length": {"bar": "missed, with an error in a change of 2.7% among films, against a bar of 2% and 22% for predicting no change", "least_change_taken_as_resolved": "4%"}, "mean coordination number": {"bar": "missed, with an error in a change of 13% (15% among films), against a bar of 10% and 69% for predicting no change", "least_change_taken_as_resolved": "17%"}}}, "atoms_in_the_cell": {"Al": 16, "N": 24, "O": 38, "Si": 21, "Zr": 4}, "density_g_per_cm3": 3.211, "youngs_modulus_gpa": 149.304, "mean_coordination": 4.268, "mean_bond_length_angstrom": 1.804, "formation_energy_ev_per_atom": -2.315, "static_dielectric_constant": 8.85, "refractive_index": 1.857, "tauc_gap_ev": 4.095, "bulk_modulus_gpa": 105.531, "shear_modulus_gpa": 59.051, "electronic_dielectric_constant": 3.355, "hse06_gap_between_levels_at_gamma_ev": 4.185, "failures": [], "structure_from_the_learned_potential": {"cubic_cell_side_angstrom": 10.644, "positions_angstrom": {"Al": [[8.838, 2.58, 8.964], [5.365, 6.649, 3.867], [4.051, 8.527, 1.863], [1.934, 8.768, 7.794], [4.476, 9.375, 8.572], [0.833, 8.462, 2.04], [10.446, 4.82, 1.622], [5.82, 2.007, 2.942], [9.533, 7.766, 10.394], [7.141, 0.351, 7.891], [6.528, 5.257, 6.551], [4.016, 4.824, 8.096], [7.431, 5.5, 9.651], [8.993, 2.93, 2.9], [2.433, 4.144, 0.203], [10.435, 0.771, 6.955]], "N": [[8.856, 4.378, 9.344], [2.464, 7.757, 2.206], [7.256, 3.039, 2.158], [2.852, 8.83, 9.352], [3.955, 1.557, 6.597], [10.127, 2.993, 1.504], [6.835, 1.732, 6.712], [7.54, 9.238, 4.729], [7.667, 7.439, 9.993], [10.088, 7.385, 1.515], [6.261, 9.214, 8.101], [3.461, 5.328, 1.071], [6.713, 0.345, 2.989], [6.205, 4.985, 0.253], [8.54, 7.93, 7.061], [5.303, 4.039, 7.074], [8.641, 1.904, 4.382], [7.924, 4.36, 5.69], [8.729, 6.827, 4.226], [5.153, 7.549, 0.743], [0.552, 4.72, 7.737], [6.482, 9.939, 0.331], [3.698, 10.135, 1.042], [9.909, 4.42, 3.603]], "O": [[6.384, 6.8, 5.479], [5.523, 1.633, 0.855], [6.809, 6.207, 8.034], [5.97, 2.754, 4.714], [8.482, 5.481, 1.678], [2.23, 3.473, 3.756], [1.284, 5.339, 2.63], [10.626, 0.446, 5.216], [0.58, 3.282, 5.442], [1.267, 7.381, 7.095], [7.547, 8.04, 1.987], [4.087, 1.858, 3.079], [0.265, 9.476, 3.421], [9.581, 2.434, 7.286], [2.007, 0.739, 9.921], [3.766, 6.035, 3.734], [3.424, 9.633, 7.065], [10.025, 1.573, 9.76], [5.209, 8.444, 3.363], [0.729, 4.738, 10.561], [10.323, 6.706, 9.301], [8.837, 10.58, 7.324], [5.105, 10.316, 5.097], [4.6, 0.453, 9.287], [1.023, 5.711, 5.166], [0.443, 9.745, 7.451], [7.496, 1.435, 9.333], [3.121, 3.599, 9.222], [9.243, 0.388, 1.773], [2.256, 2.649, 1.168], [0.988, 9.7, 0.755], [4.386, 6.033, 9.251], [1.458, 1.093, 2.95], [9.515, 9.198, 9.399], [2.509, 10.384, 4.868], [2.988, 5.407, 6.874], [6.341, 5.503, 3.002], [1.236, 1.864, 7.476]], "Si": [[9.549, 9.159, 7.805], [5.338, 2.523, 6.327], [7.233, 7.827, 8.298], [2.619, 2.302, 2.745], [1.485, 5.86, 6.725], [3.76, 0.052, 5.833], [6.928, 4.662, 1.747], [8.718, 7.003, 2.42], [10.394, 5.121, 9.218], [1.118, 0.014, 4.147], [0.363, 3.231, 6.991], [2.404, 9.873, 10.583], [6.67, 8.257, 0.569], [6.107, 9.747, 3.959], [4.772, 5.978, 0.184], [0.94, 4.383, 4.202], [2.773, 6.12, 2.441], [5.018, 0.202, 0.295], [7.841, 7.773, 5.427], [7.575, 2.602, 5.437], [8.901, 5.197, 4.643]], "Zr": [[0.328, 1.352, 0.787], [8.781, 10.642, 3.751], [7.557, 1.054, 0.772], [3.039, 1.733, 8.523]]}}, "structure_relaxed_by_dft": {"cubic_cell_side_angstrom": 10.642, "positions_angstrom": {"Al": [[8.853, 2.581, 8.953], [5.369, 6.653, 3.863], [4.046, 8.532, 1.872], [1.936, 8.769, 7.787], [4.473, 9.374, 8.565], [0.833, 8.47, 2.046], [10.427, 4.787, 1.612], [5.813, 2.011, 2.96], [9.532, 7.767, 10.401], [7.143, 0.346, 7.915], [6.515, 5.253, 6.55], [4.004, 4.829, 8.098], [7.431, 5.502, 9.648], [8.981, 2.922, 2.91], [2.424, 4.137, 0.197], [10.428, 0.776, 6.972]], "N": [[8.851, 4.374, 9.346], [2.459, 7.754, 2.209], [7.247, 3.04, 2.165], [2.849, 8.829, 9.345], [3.944, 1.55, 6.584], [10.101, 2.958, 1.508], [6.832, 1.729, 6.734], [7.55, 9.235, 4.722], [7.66, 7.44, 9.992], [10.082, 7.408, 1.518], [6.259, 9.212, 8.098], [3.456, 5.32, 1.066], [6.719, 0.354, 2.992], [6.206, 4.99, 0.255], [8.547, 7.93, 7.067], [5.29, 4.031, 7.087], [8.644, 1.899, 4.386], [7.922, 4.361, 5.693], [8.73, 6.823, 4.225], [5.148, 7.543, 0.762], [0.541, 4.726, 7.724], [6.471, 9.942, 0.337], [3.687, 10.135, 1.044], [9.902, 4.419, 3.596]], "O": [[6.384, 6.802, 5.478], [5.504, 1.638, 0.865], [6.821, 6.204, 8.026], [5.97, 2.749, 4.727], [8.497, 5.477, 1.669], [2.238, 3.485, 3.741], [1.273, 5.329, 2.611], [10.626, 0.456, 5.231], [0.598, 3.287, 5.425], [1.251, 7.385, 7.096], [7.542, 8.035, 1.986], [4.083, 1.842, 3.084], [0.265, 9.481, 3.43], [9.569, 2.444, 7.258], [2.021, 0.737, 9.913], [3.771, 6.028, 3.728], [3.431, 9.613, 7.051], [10.115, 1.62, 9.695], [5.215, 8.444, 3.362], [0.721, 4.715, 10.557], [10.321, 6.7, 9.317], [8.839, 10.58, 7.342], [5.116, 10.307, 5.099], [4.607, 0.452, 9.283], [1.016, 5.721, 5.152], [0.451, 9.75, 7.454], [7.54, 1.422, 9.361], [3.11, 3.601, 9.219], [9.231, 0.388, 1.757], [2.247, 2.642, 1.163], [0.987, 9.715, 0.766], [4.391, 6.036, 9.248], [1.454, 1.099, 2.962], [9.526, 9.199, 9.409], [2.511, 10.368, 4.859], [2.984, 5.416, 6.87], [6.36, 5.52, 3.0], [1.235, 1.868, 7.468]], "Si": [[9.558, 9.155, 7.812], [5.335, 2.516, 6.334], [7.232, 7.83, 8.297], [2.617, 2.299, 2.743], [1.476, 5.864, 6.714], [3.764, 0.041, 5.825], [6.931, 4.662, 1.746], [8.722, 7.007, 2.423], [10.388, 5.115, 9.214], [1.114, 0.022, 4.16], [0.364, 3.234, 6.973], [2.402, 9.867, 10.578], [6.66, 8.261, 0.574], [6.117, 9.75, 3.956], [4.769, 5.978, 0.187], [0.937, 4.39, 4.183], [2.768, 6.114, 2.435], [5.006, 0.204, 0.299], [7.847, 7.774, 5.43], [7.591, 2.596, 5.46], [8.895, 5.193, 4.638]], "Zr": [[0.34, 1.344, 0.76], [8.79, 0.001, 3.749], [7.537, 1.071, 0.808], [3.041, 1.739, 8.512]]}}, "run_times": ["melt and quench on the learned potential PET-MAD-S 1.6 (with VASP's single points, to correct its pressure), 6 runs (98 to 103 atoms): 4,060 to 6,754 s each on 4 vCPUs (AMD EPYC, Intel Xeon).", "r²SCAN+rVV10 relaxation in VASP, 6 runs (98 to 103 atoms): 163 to 332 s each on 16 vCPUs (AMD EPYC, Intel Xeon).", "r²SCAN response to a field in VASP, 4 runs (98 to 103 atoms): 1,233 to 1,425 s each on 16 vCPUs (AMD EPYC).", "r²SCAN+rVV10 force constants in VASP, 4 runs (98 to 103 atoms): 550 to 678 s each on 16 vCPUs (AMD EPYC).", "r²SCAN+rVV10 elastic constants in VASP, 6 runs (98 to 103 atoms): 536 to 853 s each on 16 vCPUs (AMD EPYC, Intel Xeon).", "HSE06 levels in VASP, 4 runs (98 to 103 atoms): 96 to 157 s each on 16 vCPUs (AMD EPYC, Intel Xeon).", "r²SCAN optical spectrum in VASP, 4 runs (98 to 103 atoms): 351 to 650 s each on 16 vCPUs (AMD EPYC, Intel Xeon)."]}